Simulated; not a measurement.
{"formula": "Y2NiF8", "space_group": "C2/m", "property": "infrared spectrum", "method": {"name": "r²SCAN+U (U = 2.4 eV on Ni), from the harmonic vibrations at Γ and the Born charges, with those charges from Berry phases, and with the electronic permittivity in HSE06", "program": "dft", "known_error": "In our tests of r²SCAN on 200 measured infrared and Raman lines of 41 crystals, half of the frequencies were within 1.6% and nine in ten within 7%, soft ones worst, but no intensity was compared with a measurement; none of those tests was on a magnet."}, "notes": ["In our tests HSE06's electronic permittivity was 5% below the measured one in MnO, and 7 to 25% below PBEsol+U's in four oxides.", "By symmetry, the optical modes are 9Ag + 6Bg, seen in Raman spectra alone; and 6Au + 9Bu, seen in infrared spectra alone.", "Only a few kinds of bond are examined in naming a mode's motion, so it may also stretch others.", "The lines are at their harmonic, transverse frequencies. Stability away from Γ wasn't calculated. Intensities are areas, averaged over directions and for a mole of the formula as it's written. A relative one has the largest as 100, and is null where symmetry forbids the line. Brackets give the direction of the field that is absorbed. Only the main shares of the kinetic energy are given.", "The remaining notes are on the crystal's structure and ground state.", "In our tests on five chlorides and bromides, the gap in r²SCAN with a U was up to 1.5 eV too narrow. We have tested no fluoride, whose gap may be several eV too narrow.", "r²SCAN+U can choose the wrong magnetic order, or give one to a crystal that really has none."], "caution": "The crystal's structure or ground state is in some doubt; see the notes after the results.", "structure": {"cell": {"a": 9.441, "b": 7.047, "c": 4.543, "beta": 108.94}, "sites": [["Y", "4i", 0.3243, 0, 0.6192], ["Ni", "2a", 0, 0, 0], ["F", "4i", 0.1325, 0, 0.7566], ["F", "4i", 0.4197, 0, 0.2002], ["F", "8j", 0.1462, 0.1923, 0.2644]], "relaxed_in": "r²SCAN+U (U = 2.4 eV on Ni)", "starting_structure": "a calculated one from the Alexandria database"}, "values": {"infrared_active_lines": 15, "strongest_line_cm-1": 389, "its_intensity_km_per_mol": 700, "total_intensity_km_per_mol": 3235, "highest_polar_longitudinal_frequency_cm-1": 663, "lines": [{"frequency_cm-1": 111, "symmetry": "Ag", "relative_intensity": null, "raman_active": true, "kinetic_energy": "F 83%, Y 17%"}, {"frequency_cm-1": 126, "symmetry": "Au (∥ b)", "relative_intensity": 2, "raman_active": false, "kinetic_energy": "F 84%"}, {"frequency_cm-1": 126, "symmetry": "Bg", "relative_intensity": null, "raman_active": true, "kinetic_energy": "F 99%"}, {"frequency_cm-1": 133, "symmetry": "Ag", "relative_intensity": null, "raman_active": true, "kinetic_energy": "Y 81%, F 19%"}, {"frequency_cm-1": 142, "symmetry": "Bg", "relative_intensity": null, "raman_active": true, "kinetic_energy": "F 100%"}, {"frequency_cm-1": 150, "symmetry": "Bu (⊥ b)", "relative_intensity": 29, "raman_active": false, "kinetic_energy": "F 72%, Y 26%"}, {"frequency_cm-1": 185, "symmetry": "Au (∥ b)", "relative_intensity": 39, "raman_active": false, "kinetic_energy": "F 77%"}, {"frequency_cm-1": 190, "symmetry": "Bu (⊥ b)", "relative_intensity": 36, "raman_active": false, "kinetic_energy": "F 88%"}, {"frequency_cm-1": 196, "symmetry": "Bg", "relative_intensity": null, "raman_active": true, "kinetic_energy": "F 67%, Y 33%"}, {"frequency_cm-1": 221, "symmetry": "Ag", "relative_intensity": null, "raman_active": true, "kinetic_energy": "Y 77%, F 23%"}, {"frequency_cm-1": 224, "symmetry": "Au (∥ b)", "relative_intensity": 3, "raman_active": false, "kinetic_energy": "F 70%, Ni 20%"}, {"frequency_cm-1": 229, "symmetry": "Bu (⊥ b)", "relative_intensity": 21, "raman_active": false, "kinetic_energy": "F 35%, Ni 34%, Y 32%"}, {"frequency_cm-1": 250, "symmetry": "Bg", "relative_intensity": null, "raman_active": true, "kinetic_energy": "F 60%, Y 40%"}, {"frequency_cm-1": 253, "symmetry": "Au (∥ b)", "relative_intensity": 3, "raman_active": false, "kinetic_energy": "F 48%, Ni 36%, Y 17%"}, {"frequency_cm-1": 256, "symmetry": "Bu (⊥ b)", "relative_intensity": 60, "raman_active": false, "kinetic_energy": "F 63%, Ni 23%"}, {"frequency_cm-1": 262, "symmetry": "Ag", "relative_intensity": null, "raman_active": true, "kinetic_energy": "F 90%"}, {"frequency_cm-1": 286, "symmetry": "Au (∥ b)", "relative_intensity": 6, "raman_active": false, "kinetic_energy": "F 99%"}, {"frequency_cm-1": 287, "symmetry": "Bu (⊥ b)", "relative_intensity": 4, "raman_active": false, "kinetic_energy": "F 53%, Ni 37%"}, {"frequency_cm-1": 293, "symmetry": "Bg", "relative_intensity": null, "raman_active": true, "kinetic_energy": "F 77%, Y 23%"}, {"frequency_cm-1": 300, "symmetry": "Bu (⊥ b)", "relative_intensity": 43, "raman_active": false, "kinetic_energy": "F 58%, Ni 29%"}, {"frequency_cm-1": 310, "symmetry": "Ag", "relative_intensity": null, "raman_active": true, "kinetic_energy": "F 98%"}, {"frequency_cm-1": 338, "symmetry": "Ag", "relative_intensity": null, "raman_active": true, "kinetic_energy": "F 98%"}, {"frequency_cm-1": 345, "symmetry": "Bu (⊥ b)", "relative_intensity": 17, "raman_active": false, "kinetic_energy": "F 71%, Ni 20%"}, {"frequency_cm-1": 351, "symmetry": "Ag", "relative_intensity": null, "raman_active": true, "kinetic_energy": "F 95%"}, {"frequency_cm-1": 389, "symmetry": "Au (∥ b)", "relative_intensity": 100, "raman_active": false, "kinetic_energy": "F 83%", "motion": "stretches Ni–F"}, {"frequency_cm-1": 422, "symmetry": "Bg", "relative_intensity": null, "raman_active": true, "kinetic_energy": "F 97%", "motion": "stretches Ni–F"}, {"frequency_cm-1": 452, "symmetry": "Bu (⊥ b)", "relative_intensity": 25, "raman_active": false, "kinetic_energy": "F 96%", "motion": "stretches Ni–F"}, {"frequency_cm-1": 458, "symmetry": "Ag", "relative_intensity": null, "raman_active": true, "kinetic_energy": "F 98%", "motion": "stretches Ni–F"}, {"frequency_cm-1": 573, "symmetry": "Bu (⊥ b)", "relative_intensity": 75, "raman_active": false, "kinetic_energy": "F 86%", "motion": "stretches Ni–F"}, {"frequency_cm-1": 592, "symmetry": "Ag", "relative_intensity": null, "raman_active": true, "kinetic_energy": "F 96%", "motion": "stretches Ni–F"}]}, "ground_state": {"method": "r²SCAN+U", "program": "dft", "energy_above_hull_meV_per_atom": 49, "magnetic_order": "antiferromagnetic", "kind_of_order_is_decided_in_this_method": false}, "notes_on_the_results": {"notes": ["The Born charges, as means over directions and each element's atoms, are 3.70 for Y, 2.21 for Ni and −1.20 for F. A line's dipole needn't follow from the mean Born charges, since their principal values run from −2.11 to −0.65 for F.", "The remaining notes are on the crystal's structure and ground state.", "The magnetic order is undecided, since the lowest states are too close to rank with confidence.", "The gap depends on the order: in r²SCAN+U and on the same k-points, another state, with a net moment of 2.0 μB per formula unit, has a gap that is 0.06 eV narrower."]}, "run_times": {"this_property": ["r²SCAN+U finite-difference Γ-point phonons with their ground state (22 atoms, 32 k-points, spin-polarised): 2.9 min on 16 vCPUs (Intel Xeon).", "r²SCAN+U single point with Berry-phase polarisation, 21 runs (22 atoms, 60 k-points, spin-polarised): 5 to 36 s each on 16 vCPUs, summing to 6.5 min.", "HSE06 single point (22 atoms, 12 k-points, spin-polarised): 11 s on 16 vCPUs (AMD EPYC).", "HSE06 DFPT permittivity and Born charges with their ground state (22 atoms, 12 k-points, further k-points of its own for the field's response, spin-polarised): 2.9 min on 16 vCPUs (AMD EPYC).", "Together these used 3.3 vCPU-hours."]}}